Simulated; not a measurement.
{"formula": "Cs2LiBiBr6", "space_group": "Fm-3m", "property": "refractive index and optical absorption", "method": {"name": "r²SCAN with spin–orbit coupling, by independent particles, with the shift that would give HSE06's gap without the coupling, and without excitons, local fields or phonons", "program": "dft", "known_error": "In our tests it missed 15 measured gaps of compounds of Tl, Pb or Bi by 0.4 eV on average, mostly too low, and eight refractive indices were 4% too high."}, "notes": ["Each transition is smeared by 0.1 eV, which limits how well an onset is placed.", "The remaining notes are on the crystal's structure and ground state.", "Without spin–orbit coupling, the gap in r²SCAN+rVV10 of a compound of Pb, Bi or Po can be far wider than the real one, as it is in PbTe and Bi₂Te₃.", "With spin–orbit coupling a gap in r²SCAN+rVV10 is usually too narrow, so it needn't be nearer the real one than the gap without."], "values": {"refractive_index_at_long_wavelengths": 2.03, "electronic_permittivity": 4.11, "refractive_index_at_589_nm": 2.16, "abbe_number": 8.7, "onset_of_direct_absorption_at_1_per_μm_eV": 3.13, "onset_above_band_gap_eV": 0.39, "onset_of_direct_absorption_at_10_per_μm_eV": 3.26, "direct_absorption_at_589_nm_per_μm": 0, "efficiency_of_an_ideal_solar_cell_0.5_μm_thick_by_direct_absorption_percent": 3.2}, "structure": {"cell": {"a": 11.069}, "sites": [["Cs", "8c", 0.25, 0.25, 0.25], ["Li", "4a", 0, 0, 0], ["Bi", "4b", 0.5, 0.5, 0.5], ["Br", "24e", 0.2437, 0, 0]], "relaxed_in": "r²SCAN+rVV10", "starting_structure": "a calculated one from the Materials Project"}, "ground_state": {"method": "r²SCAN+rVV10", "program": "dft", "energy_above_hull_meV_per_atom": 1, "magnetic_order": "none"}, "notes_on_the_results": {"notes": ["Every transition is moved up by 0.40 eV, which without the coupling would make the least direct gap 4.12 eV, as in HSE06. The coupling narrows r²SCAN's least direct gap by 1.11 eV, to 2.61 eV, which the shift makes 3.01 eV. It narrows r²SCAN's band gap by 0.95 eV, and the same change turns the 3.68 eV in HSE06 into 2.74 eV.", "Up to 10 eV, the mean ε₂, smoothed by 0.1 eV, has peaks of 5.7 at 3.4 eV, 2.8 at 4.2 eV, 4.4 at 5.1 eV and 4.6 at 8.3 eV.", "Sunlight (AM1.5G) offers 3.6 mA/cm² above the band gap of 2.74 eV, of which a film 500 nm thick on a mirror, with no reflection at its front, absorbs 1.4 by direct transitions. With only the radiative loss of a perfect absorber with that gap, a film's efficiency would be 3.2%.", "Without the coupling, by the same functional and shift, absorption would reach 1 per μm at 4.12 eV, which is 0.44 eV above its band gap of 3.68 eV; the index at 589 nm would be 2.07; the Abbe number would be 15.6; a film's efficiency would be 0.0%."]}, "run_times": {"this_property": ["r²SCAN single point, 2 runs (10 atoms): 6 s (3×3×3 k-mesh) and 6 s (5×5×5 k-mesh) on 4 vCPUs (Intel Xeon).", "r²SCAN single point with band energies, 2 runs (10 atoms, 3×3×3 k-mesh): 9 s (bands at 13 k-points) and 10 s (bands at 22 k-points) on 4 vCPUs.", "HSE06 single point with band energies (10 atoms, 16 k-points, bands at 3 k-points): 10 s on 16 vCPUs (AMD EPYC).", "r²SCAN+SOC single point with band energies (10 atoms, 3×3×3 k-mesh, with a search for the band edges over many further k-points): 6 s on 16 vCPUs (AMD EPYC).", "r²SCAN+SOC single point with independent-particle optics (10 atoms, 4×4×4 k-mesh, 24×24×24 k-mesh for the optics, 196 bands): 7.4 min on 16 vCPUs (AMD EPYC).", "r²SCAN single point with independent-particle optics (10 atoms, 4×4×4 k-mesh, 24×24×24 k-mesh for the optics, 98 bands): 60 s on 16 vCPUs (AMD EPYC).", "r²SCAN single point with independent-particle optics (10 atoms, 4×4×4 k-mesh, 98 bands, k·p interpolation between the k-points): 30 s on 4 vCPUs (Intel Xeon).", "Together these used 2.4 vCPU-hours."]}}